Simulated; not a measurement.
{"formula": "C24H22CuN4O4", "space_group": "P-1", "property": "Bader charges", "method": {"name": "r²SCAN+rVV10, with Bader's analysis of the density", "program": "our DFT code", "known_error": "In our tests on over 100 crystals, our DFT code's and VASP's mean charges of an element differed by 0.01 e in the median, and by about 0.3 e at most, in perchlorates, where our DFT code's match a calculation with all the electrons."}, "notes": ["Sites are numbered by element in the order of the structure's list, and are given only where an element's atoms differ by 0.05 e or more.", "A Bader charge is not an oxidation state: in a salt it's usually smaller, and in an alloy it also counts how the atoms share the space.", "Our own script averages the atoms' charges, and gives any maximum of the density on a bond between two like atoms of a non-metal or metalloid to those atoms.", "The remaining notes are on the crystal's structure and ground state.", "r²SCAN binds monovalent Cu in oxides too weakly against divalent Cu and the metal, by about 0.1 eV for each Cu atom in our test against measurement. So it makes Cu₂O unstable against CuO and Cu, though the real one is stable.", "Without a U, the gap in r²SCAN+rVV10 of a compound with moments on an open d shell can be several times too narrow.", "r²SCAN+rVV10 can choose the wrong magnetic order, or give one to a crystal that really has none."], "caution": "The crystal's structure or ground state is in some doubt; see the notes after the results.", "structure": {"cell": {"a": 6.41, "b": 7.034, "c": 11.36, "alpha": 92.41, "beta": 98.16, "gamma": 95.72}, "sites": [["N", "2i", 0.2556, 0.6735, 0.9454], ["N", "2i", 0.4012, 0.7471, 0.8747], ["H", "2i", 0.0089, 0.701, 0.767], ["H", "2i", 0.1093, 0.3037, 0.4504], ["H", "2i", 0.0867, 0.5394, 0.1127], ["H", "2i", 0.1549, 0.7505, 0.4109], ["H", "2i", 0.1882, 0.1224, 0.6567], ["H", "2i", 0.2135, 0.7321, 0.2104], ["H", "2i", 0.2422, 0.3694, 0.702], ["H", "2i", 0.3295, 0.5144, 0.2052], ["H", "2i", 0.3447, 0.1914, 0.2915], ["H", "2i", 0.4542, 0.2271, 0.702], ["H", "2i", 0.4625, 0.1935, 0.5071], ["Cu", "1a", 0, 0, 0], ["C", "2i", 0.0584, 0.7211, 0.584], ["C", "2i", 0.1229, 0.7211, 0.7058], ["C", "2i", 0.2062, 0.751, 0.5061], ["C", "2i", 0.2405, 0.6129, 0.1515], ["C", "2i", 0.2669, 0.1805, 0.8431], ["C", "2i", 0.2911, 0.2266, 0.718], ["C", "2i", 0.3389, 0.7511, 0.7512], ["C", "2i", 0.3558, 0.6845, 0.0551], ["C", "2i", 0.4066, 0.1915, 0.0585], ["C", "2i", 0.4203, 0.7812, 0.552], ["C", "2i", 0.4304, 0.2302, 0.9389], ["C", "2i", 0.4886, 0.782, 0.6737], ["O", "2i", 0.0898, 0.0942, 0.8569], ["O", "2i", 0.2489, 0.1149, 0.1019]], "relaxed_in": "r²SCAN+rVV10", "starting_structure": "a measured one from the Crystallography Open Database"}, "values": {"mean_charges_e": {"N": -0.87, "H": 0.06, "Cu": 1.24, "C": 0.24, "O": -1.2}, "charges_of_unlike_sites_e": {"N1": -0.79, "N2": -0.96, "H1": 0.1, "H2": 0.05, "H3": 0.08, "H4": 0.05, "H5": 0.06, "H6": 0.05, "H7": 0.07, "H8": 0.03, "H9": 0.1, "H10": 0.04, "H11": 0.05, "C1": -0.04, "C2": -0.01, "C3": -0.04, "C4": -0.02, "C5": 0.85, "C6": -0.05, "C7": 0.35, "C8": 0.6, "C9": 1.3, "C10": -0.04, "C11": -0.01, "C12": -0.03}, "mean_basin_volumes_Å3": {"N": 12.0, "H": 6.5, "Cu": 11.3, "C": 9.8, "O": 14.6}}, "ground_state": {"method": "r²SCAN+rVV10", "program": "our DFT code", "energy_above_hull_meV_per_atom": 213, "magnetic_order": "ferromagnetic", "kind_of_order_is_decided_in_this_method": false}, "notes_on_the_results": {"notes": ["The remaining notes are on the crystal's structure and ground state.", "The magnetic order is undecided, since the lowest states are too close to rank with confidence."]}, "run_times": {"this_property": ["Our DFT code, r²SCAN+rVV10 single point with Bader charges (55 atoms, 80 k-points, spin-polarised): 87 s on 16 vCPUs (AMD EPYC)."]}}